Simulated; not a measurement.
{"formula": "In3PaSn2Te6", "space_group": "C2/m", "property": "relaxed structure and formation energy", "method": {"name": "r²SCAN+rVV10", "program": "dft", "known_error": "On compounds of Pa to Cm in our tests, with or without rVV10, it missed over 50 measured formation enthalpies by 0.07 to 0.08 eV per atom and 147 volumes by 2.2% on average. Its competing phases and elements may have used any of our builds. Put on one zero, their energies agreed within 0.13 meV per atom in nine of ten, but about one magnetic run in fifty ended in another state."}, "notes": ["A learned potential took the relaxation's first steps, and DFT finished it. No distortion of lower symmetry was looked for, except any that an order of spins or orbitals brings, so the crystal may be unstable against one.", "The values with spin–orbit coupling rest on a further run, with no atom moved. All the others leave it out. With Pa to Cm we haven't tested the coupling's effect on the formation energy against measurement, and it can differ much between functionals and between programs.", "The hull is built from a list of measured and predicted phases of these elements, in the same method. Most of those were relaxed by a learned potential and then loosely by DFT, which in a few left the potential's cell as it was.", "In our tests the cohesive energies of Th to Cm missed by up to 1 eV per atom.", "A label such as In1 counts that element's sites, in the structure's order.", "Our list of phases has no other structure of this formula, so none was compared.", "Few compounds of Pa have been made, so a missing competing phase is likelier than usual.", "Protactinium has no stable isotope, so this crystal is radioactive.", "With spin–orbit coupling a gap in r²SCAN+rVV10 is usually too narrow, so it needn't be nearer the real one than the gap without."], "caution": "Some of these results are doubtful; see the notes after them.", "values": {"formation_energy_eV_per_atom": -0.464, "energy_above_hull_meV_per_atom": 64, "cohesive_energy_eV_per_atom": 3.53, "band_gap_eV": 0.47, "gap_is_direct": false, "least_direct_gap_eV": 0.51, "density_g_per_cm3": 6.51, "volume_Å3_per_atom": 33.57, "magnetic_order": "none", "formation_energy_with_spin_orbit_eV_per_atom": -0.464, "band_gap_with_spin_orbit_eV": 0.36, "least_direct_gap_with_spin_orbit_eV": 0.4, "dimensions_of_bonding": 3, "is_polar": false, "nearest_neighbours_Å": {"Pa–Te": 3.01, "Sn–Te": 3.16, "In–Te": 3.28}, "neighbours": {"In1": "6 Te (4 at 3.31 and 2 at 3.42 Å) [InTe₆ octahedron, angles 80 to 100°]", "In2": "6 Te (2 at 3.28, 2 at 3.30 and 2 at 3.43 Å) [InTe₆ octahedron, angles 81 to 97°]", "Pa": "6 Te (4 at 3.01 and 2 at 3.04 Å) [PaTe₆ octahedron]", "Sn": "6 Te (2 at 3.16, 2 at 3.17 and 2 at 3.21 Å) [SnTe₆ octahedron, angles 84 to 93°]", "Te1": "1 Pa at 3.04 Å, 2 Sn at 3.21 Å and 3 In (2 at 3.28 and 1 at 3.42 Å)", "Te2": "1 Pa at 3.01 Å, 2 Sn at 3.16 and 3.17 Å and 3 In (1 at 3.30, 1 at 3.31 and 1 at 3.43 Å)"}, "lowest_mixture_of_other_formulas": [{"formula": "InTe", "space_group": "R3m", "share_of_atoms": 0.5, "formation_energy_eV_per_atom": -0.439, "structure_is_by_analogy": true}, {"formula": "PaTe2", "space_group": "Immm", "share_of_atoms": 0.25, "formation_energy_eV_per_atom": -1.044, "structure_is_by_analogy": true}, {"formula": "SnTe", "space_group": "Fm-3m", "share_of_atoms": 0.167, "formation_energy_eV_per_atom": -0.283, "structure_is_from": "the Materials Project"}, {"formula": "Sn", "share_of_atoms": 0.083}], "energy_above_that_mixture_meV_per_atom": 64}, "structure": {"cell": {"a": 7.804, "b": 13.425, "c": 8.104, "beta": 108.41}, "sites": [["In", "2a", 0, 0, 0], ["In", "4g", 0, 0.3316, 0], ["Pa", "2d", 0, 0.5, 0.5], ["Sn", "4h", 0, 0.1668, 0.5], ["Te", "4i", 0.2615, 0, 0.7323], ["Te", "8j", 0.233, 0.3411, 0.7246]], "relaxed_in": "r²SCAN+rVV10", "before_relaxation": {"source": "a calculated one from the Alexandria database", "space_group": "C2/m", "cell": {"a": 7.888, "b": 13.595, "c": 8.239, "beta": 108.36}, "sites": [["In", "2a", 0, 0, 0], ["In", "4g", 0, 0.3319, 0], ["Pa", "2d", 0, 0.5, 0.5], ["Sn", "4h", 0, 0.1667, 0.5], ["Te", "4i", 0.2611, 0, 0.7271], ["Te", "8j", 0.231, 0.342, 0.7209]]}}, "notes_on_the_results": {"notes": ["With a gap as narrow as this crystal's, r²SCAN+rVV10 can put the wrong valley lowest, as it does in Ge.", "Through its 6 Te, each In shares edges with 6 In, 2 Pa and 4 Sn, and corners with 2 Pa and 4 Sn. Through its 6 Te, Pa shares edges with 6 In and 6 Sn, and corners with 6 In. Through its 6 Te, Sn shares edges with 6 In, 3 Pa and 3 Sn, and corners with 6 In.", "The formation energy is relative to fcc In, tetragonal Pa, grey Sn and trigonal Te.", "No moments survive from a start with parallel spins.", "The band gap is indirect, from the zone-boundary point k = (0, 0, 0.5) to a point near k = (0.24, 1, 0.01). The least direct gap lies at the zone-boundary point k = (0, 0, 0.5). Here k is in the reciprocal axes of the conventional cell.", "Spin–orbit coupling changes the gap by at most a third, and on average narrows the direct gaps by under a third of the least one, so the bands are taken not to be inverted by it.", "In r²SCAN+rVV10, a gap as narrow as this crystal's is often half the real one, or less."]}, "run_times": {"relaxation_and_ground_state": ["The learned potential PET-MAD, first guess at the structure, which DFT may not use (12 atoms): 15 s on 4 vCPUs (AMD EPYC).", "r²SCAN+rVV10 single point, 2 runs (12 atoms): 10 s (32 k-points) and 54 s (3×3×3 k-mesh, spin-polarised) on 4 vCPUs.", "r²SCAN+rVV10 single point (12 atoms, 128 k-points): 22 s on 16 vCPUs (Intel Xeon).", "r²SCAN+rVV10 relaxation, 2 runs (12 atoms): 13 s (96 k-points, 2 steps) and 24 s (45 k-points, 6 steps) on 16 vCPUs (Intel Xeon).", "r²SCAN+rVV10 single point with band energies, 2 runs (12 atoms, 63 k-points): 13 s (bands at 26 k-points) and 37 s (bands at 116 k-points) on 16 vCPUs (Intel Xeon).", "r²SCAN+rVV10+SOC single point with band energies, 2 runs (12 atoms, 32 k-points): 15 s (with a search for the band edges over many further k-points) and 22 s (bands at 9 k-points) on 16 vCPUs.", "Together these used 44 vCPU-minutes."]}}